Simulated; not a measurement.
{"formula": "Ca3YSc3Te8", "space_group": "R-3m", "property": "optical response and colour of a metal", "method": {"name": "r²SCAN+rVV10", "program": "dft", "known_error": "In our tests on 21 metals, its reflectance near 633 nm missed the measured one by 4 percentage points in the median, but by 19 to 28 in copper, TiN and AuAl₂, and in an earlier test by 38 in VN."}, "notes": ["The spectrum is that of independent particles, without local fields or spin–orbit coupling. The free electrons' damping isn't calculated, but taken as 0.1 eV. The transitions between bands are smeared by 0.1 eV, and their lifetimes, which would smooth peaks and dips, are left out.", "A reflectance is a flat surface's at normal incidence, and the colour is that of its mirror reflection in daylight. They and ε are means over polarisations. The film is free-standing and has that mean ε, and the sunlight is AM1.5G. The sphere is far smaller than the wavelength, and a value for a range is a mean over photon energy. The dip is the lowest clear local minimum from 390 to 750 nm, and its place is only rough.", "The lowest plasmon is taken as the first energy at which ε₁ rises through zero with an ε₂ under 2, or under 5 if that zero is sharp. The strongest peak of energy loss can lie far higher."], "values": {"unscreened_plasma_energy_of_free_electrons_eV": 2.69, "least_unscreened_plasma_energy_over_polarisations_eV": 2.29, "polarisation_of_plasmon_and_onset": "across c", "lowest_plasmon_eV": 1.03, "interband_onset_eV": null, "width_of_clear_window_above_plasmon_eV": 0.8, "reflectance_percent": {"450 nm": 26, "550 nm": 32, "633 nm": 26, "650 nm": 25}, "permittivity_at_633_nm": {"ε1": 9.2, "ε2": 2.2}, "dip_in_reflectance": {"wavelength_nm": 450, "reflectance_percent": 26}, "interband_ε2": {"0.5 eV": 4.1, "0.75 eV": 0.64, "1 eV": 0.33, "1.25 eV": 0.39, "1.5 eV": 1.2, "2 eV": 2.4, "3 eV": 4.9, "5 eV": 8.9}, "colour_CIELAB": {"L*": 62, "a*": -9, "b*": 5, "C*": 10}, "sunlight_absorbed_by_an_opaque_piece_percent": 71, "daylight_through_a_10_nm_film_percent": 54, "width_of_hyperbolic_range_eV": 0.08, "absorption_of_a_small_sphere_in_water_um2_per_um3": {"400 to 700 nm": 8.4, "700 to 1350 nm": 4.2}, "mean_interband_ε2_from_800_to_2500_nm": 0.85}, "structure": {"cell": {"a": 8.489, "c": 21.498}, "sites": [["Ca", "9d", 0.5, 0, 0.5], ["Y", "3a", 0, 0, 0], ["Sc", "9e", 0.5, 0, 0], ["Te", "6c", 0, 0, 0.256], ["Te", "18h", 0.1594, 0.8406, 0.5867]], "relaxed_in": "r²SCAN+rVV10", "starting_structure": "a calculated one from the Alexandria database"}, "ground_state": {"method": "r²SCAN+rVV10", "program": "dft", "energy_above_hull_meV_per_atom": 43, "magnetic_order": "none"}, "notes_on_the_results": {"notes": ["The free electrons' plasma energy is 2.69 eV (2.9 across c and 2.3 along c). The plasmon is given for light polarised across c, where the crystal conducts best. With the transitions between bands, the lowest plasmon lies at 1.03 eV, where that polarisation's ε₁ rises through zero and ε₂, with the free electrons' part, is 1.2. By axis, the lowest plasmons are: 1.03 eV across c and 0.83 eV along c.", "Up to 8 eV, the mean ε₂ of the transitions between bands has local peaks of 8.1 at 2.4 eV and 9.7 at 5.2 eV. For light polarised across c, the ε₂ of the transitions between bands is already over 1 at 0.3 eV, the lowest energy that is looked at, so no onset is given. But it falls under 1 higher up. Counting only energies below 5 eV, it stays there longest from 0.70 eV, and that stretch ends at 1.84 eV. It stays under 1 from the plasmon up to 1.84 eV, which is a clear window of 0.80 eV.", "At 633 nm, depending on the polarisation, it reflects 28% across c and 24% along c, a contrast of 4 points.", "Between 0.5 and 5 eV, a small sphere of it in water absorbs with its most prominent peak at 0.89 eV, where its cross-section for each volume is 39 μm² per μm³ and ε is −3.3 + 1.7i for the polarisation that absorbs most. The sphere's plasmon needs ε₁ near −3.5 and a small ε₂.", "From 0.88 eV to 0.96 eV the crystal is hyperbolic: ε₁ is negative for one polarisation and positive for another, and in both larger in size than ε₂. The loss matters least at 0.91 eV, where ε is −2.7 + 1.6i across c and 1.6 + 0.92i along c. Its lower end is set by the positive ε₁, and just beyond it ε is 0.89 + 1.0i along c. Its upper end is set by the negative ε₁, and just beyond it ε is −1.3 + 1.3i across c.", "The remaining notes are on the crystal's structure and ground state.", "The ground state's Fermi level lies about 0.7 eV above a gap of about 0.7 eV, with 2 electrons between them for every 15 atoms."]}, "run_times": {"this_property": ["r²SCAN+rVV10 single point with independent-particle optics (15 atoms, 5×5×5 k-mesh, 259 bands, k·p interpolation between the k-points): 50 s on 16 vCPUs (AMD EPYC)."]}}